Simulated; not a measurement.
{"formula": "Zr2TaNbGe2", "space_group": "Immm", "property": "phonon-limited electrical resistivity", "method": {"name": "Harmonic phonons and their coupling to the electrons by linear response in r²SCAN, without spin–orbit coupling, and then the Boltzmann equation, whose result our own script scales to the converged plasma energy", "program": "dft", "known_error": "In our tests it gave 0.35 to 1.6 times the measured resistivities of 37 compounds, and typically 0.85 times."}, "notes": ["Ta and Nb are ordered here on sites with like surroundings, over which a real sample may mix them at random. The resistivity is the ordered model's. Scattering by disorder is left out, and can far outweigh the phonons', so the disordered alloy's may be many times higher.", "The mesh of phonons stands for a supercell 11 Å wide. The electrons' smearing of 0.4 eV, with which the phonons were calculated, can hide a weak charge-density wave. For the sums over the Fermi surface, the phonons and their coupling were interpolated onto a much denser mesh.", "The resistivity that is given without an axis is the inverse of the conductivity's mean over directions, the mean free path is a mean too, and the plasma energy a root mean square.", "Spin–orbit coupling is left out, which may matter with Ta.", "In our tests on 20 superconductors, λ in r²SCAN was typically 1.5 times the value inferred from experiment."], "caution": "Some of these results are doubtful; see the notes after them.", "values": {"resistivity_300K_microohm_cm": 18, "resistivity_by_axis_300K_microohm_cm": {"a": 15, "b": 15, "c": 27}, "resistivity_rise_300K_percent_per_K": 0.37, "resistivity_77K_microohm_cm": 2.6, "resistivity_of_8nm_wire_along_best_of_three_axes_300K_microohm_cm": 35, "current_weighted_mean_free_path_300K_nm": 9.4, "drude_lifetime_300K_fs": 15, "electronic_thermal_conductivity_by_wiedemann_franz_300K_W_per_m_K": 41, "plasma_energy_eV": 4.3, "plasma_energy_by_axis_eV": {"a": 4.7, "b": 4.7, "c": 3.5}, "root_mean_square_fermi_speed_1e6_m_per_s": 0.56, "states_of_both_spins_at_fermi_level_per_eV_per_atom": 0.43, "electron_phonon_coupling_lambda": 0.3, "transport_electron_phonon_coupling": 0.31, "phonon_energy_below_which_half_of_the_transport_coupling_lies_meV": 19, "phonon_energy_below_which_half_of_the_resistivity_at_77K_lies_meV": 16}, "structure": {"cell": {"a": 3.846, "b": 3.894, "c": 14.927}, "sites": [["Zr", "4i", 0, 0, 0.3234], ["Ta", "2b", 0, 0.5, 0.5], ["Nb", "2d", 0.5, 0, 0.5], ["Ge", "4i", 0, 0, 0.1345]], "relaxed_in": "r²SCAN", "starting_structure": "a calculated one from the Open Quantum Materials Database"}, "ground_state": {"method": "r²SCAN", "program": "dft", "energy_above_hull_meV_per_atom": 0, "magnetic_order": "none"}, "notes_on_the_results": {"notes": ["In μΩ cm, the resistivity is 1207 times the transport coupling, λ_tr, over the square of the plasma energy in eV, times 0.95 for how fully 300 K excites the phonons, and times 0.95 for the rest: the current favours the states that scatter least, and the bands change within kT of the Fermi level. The rise with temperature and the value at 77 K are by Ziman's formula, which at 77 K lay 10 to 80% above the full Boltzmann equation in our tests.", "The wire is a square one along b, the best of three directions at right angles, whose walls scatter every electron diffusely. Wires in other directions may differ: in our two tests on cubic metals, they gave up to 7% more in NiAl, and about twice as much in ReO₃.", "The mean free path isn't scaled to the converged plasma energy, and its convergence with the mesh for the Fermi surface wasn't checked. With an eighth of the points on the mesh for the Fermi surface, the resistivity comes out within 1%, and the wire's differs by under 1%. The full mesh's density of states is within 3% of the converged one. The phonons' own mesh wasn't refined. The phonons were calculated directly at none of the wavevectors that would double the primitive cell, so an instability there could be missed."]}, "run_times": {"this_property": ["r²SCAN single point, 2 runs (6 atoms): 6 s (72 k-points) and 22 s (800 k-points) on 4 vCPUs (Intel Xeon).", "r²SCAN relaxation (6 atoms, 384 k-points, 2 steps): 17 s on 4 vCPUs (Intel Xeon).", "r²SCAN DFPT electron–phonon coupling with its ground state, Boltzmann resistivity and Eliashberg equations (6 atoms, 243 k-points, 9-point q-mesh, 4,608-point fine k- and q-mesh): 17 min on 16 vCPUs (AMD EPYC).", "Together these used 4.5 vCPU-hours."]}}